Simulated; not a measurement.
{"formula": "Cs2PtI4", "space_group": "I4/mmm", "property": "electric field gradients and quadrupole couplings", "method": {"name": "r²SCAN+rVV10", "program": "dft", "known_error": "In our tests on 74 crystals, 83 quadrupole couplings of various elements lay typically 10% from the measured ones, and within 25% four times in five, though small ones can be far off."}, "notes": ["The gradients are for atoms at rest. Vzz is the tensor's principal value of largest size. A coupling is the size of eQVzz/h, for the isotope's tabulated quadrupole moment Q (Stone, IAEA, INDC(NDS)-0833, 2021).", "Spin–orbit coupling is left out, which can move the gradients at and beside Pt and I. In our tests it moved some heavy elements' by next to nothing, and Bi's in Bi₂Se₃ by over half.", "The remaining notes are on the crystal's structure and ground state.", "In our tests on compounds of Rh, Ir, Pd, Pt or Au with oxygen or a halogen, the gap in r²SCAN+rVV10 was typically 30 to 50% narrower than HSE06's, which may itself be too wide.", "With spin–orbit coupling a gap in r²SCAN+rVV10 is usually too narrow, so it needn't be nearer the real one than the gap without."], "values": {"sites": {"Cs": {"Vzz_1e21_V_per_m2": -3.12, "asymmetry": 0.0, "isotope": "133Cs", "quadrupole_coupling_size_MHz": 0.259, "highest_NQR_line_MHz": 0.056}, "Pt": {"Vzz_1e21_V_per_m2": null}, "I": {"Vzz_1e21_V_per_m2": 58.8, "asymmetry": 0.21, "Vzz_axis": "at right angles to c (towards a neighbouring Pt)", "isotope": "127I", "quadrupole_coupling_size_MHz": 978, "highest_NQR_line_MHz": 291}}}, "structure": {"cell": {"a": 8.15, "c": 10.287}, "sites": [["Cs", "4d", 0, 0.5, 0.25], ["Pt", "2a", 0, 0, 0], ["I", "8h", 0.2283, 0.2283, 0]], "relaxed_in": "r²SCAN+rVV10", "starting_structure": "a calculated one from the Alexandria database"}, "ground_state": {"method": "r²SCAN+rVV10", "program": "dft", "energy_above_hull_meV_per_atom": 72, "magnetic_order": "none"}, "notes_on_the_results": {"notes": ["In 10²¹ V/m², Vzz comes out as −12.6 (asymmetry 0.00) at Pt. That isn't given as a value, since it's what is left of large parts that cancel, on which our codes have disagreed.", "By Löwdin's projections, I's p orbital along the axis of Vzz holds 1.52 electrons, and the two across it 1.85 each on average. These counts move charge from anions to cations, so they compare only between sites with like neighbours, and to about 0.03 electron. In our tests such counts followed large changes of a gradient, but not always those of about 10%."]}, "run_times": {"this_property": ["r²SCAN+rVV10 single point with electric field gradients (7 atoms, 5×5×5 k-mesh): 15 s on 4 vCPUs (Intel Xeon).", "r²SCAN+rVV10 single point (7 atoms, 5×5×5 k-mesh): 37 s on 4 vCPUs (Intel Xeon).", "Together these used 3.5 vCPU-minutes."]}}